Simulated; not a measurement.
{"formula": "Bi3AsTe3S3", "space_group": "R3m", "property": "refractive index and optical absorption", "method": {"name": "r²SCAN+rVV10 by independent particles, moved to HSE06's gap, without excitons, local fields, phonons or spin–orbit coupling", "program": "dft", "known_error": "In our test on PbTe, whose gap spin–orbit coupling nearly closes, this method falsely made it a solar cell of 28% efficiency."}, "notes": ["Local fields would lower the index and the absorption most for light polarised perpendicular to its layers. In our tests on four layered semiconductors, that index less the one within the layers was 0.2 to 0.6 too high, so a large birefringence may be half the real one, and a small one many times too small or of the wrong sign. If p, d or f levels of Bi and Te form a band edge, spin–orbit coupling mixes them, which can brighten a weak or forbidden transition, though not one that parity forbids.", "The remaining notes are on the crystal's structure and ground state.", "Without spin–orbit coupling, the gap in r²SCAN+rVV10 of a compound of Pb, Bi or Po can be far wider than the real one, as it is in PbTe and Bi₂Te₃.", "With spin–orbit coupling a gap in r²SCAN+rVV10 is usually too narrow, so it needn't be nearer the real one than the gap without."], "caution": "Some of these results are doubtful; see the notes after them.", "values": {"refractive_index_at_long_wavelengths": 4.61, "electronic_permittivity": 21.2, "refractive_index_at_589_nm": 6.3, "refractive_index_at_589_nm_by_polarisation": {"across c": 6.78, "along c": 5.22}, "birefringence_at_long_wavelengths": 0.371, "birefringence_at_589_nm": 1.564, "abbe_number": null, "onset_of_direct_absorption_at_1_per_μm_eV": 0.46, "onset_above_band_gap_eV": 0.07, "onset_of_direct_absorption_at_10_per_μm_eV": 1.5, "direct_absorption_at_589_nm_per_μm": 40, "efficiency_of_an_ideal_solar_cell_0.5_μm_thick_by_direct_absorption_percent": 8.8}, "structure": {"cell": {"a": 4.109, "c": 58.888}, "sites": [["Bi", "3a", 0, 0, 0], ["Bi", "3a", 0, 0, 0.1049], ["Bi", "3a", 0, 0, 0.4996], ["As", "3a", 0, 0, 0.6104], ["Te", "3a", 0, 0, 0.1977], ["Te", "3a", 0, 0, 0.4072], ["Te", "3a", 0, 0, 0.9176], ["S", "3a", 0, 0, 0.3034], ["S", "3a", 0, 0, 0.6905], ["S", "3a", 0, 0, 0.8029]], "relaxed_in": "r²SCAN+rVV10", "starting_structure": "a calculated one, made by putting other elements into a structure from the Materials Project or the Crystallography Open Database and relaxing it with the learned potential PET-OMat"}, "ground_state": {"method": "r²SCAN+rVV10", "program": "dft", "energy_above_hull_meV_per_atom": 39, "magnetic_order": "none"}, "notes_on_the_results": {"notes": ["Spin–orbit coupling takes much of HSE06's gap, so this spectrum, which lacks it, may be far from the real one.", "Every transition is moved up by 0.13 eV, which makes the least direct gap 0.40 eV, as in HSE06. That is also its band gap, to within 0.02 eV.", "The transition across r²SCAN+rVV10's least direct gap, at Γ, is weak: its Kane energy 2|p|²/m is 0.47 eV, as a mean over polarisations (0.00 across c and 1.4 along c). The first transition at that point whose mean Kane energy is 1 eV or more lies 0.80 eV higher.", "The polarisations' onsets lie close together: their spread, from where one reaches 1 per μm to where all do, is 0.07 eV.", "Up to 7 eV, the mean ε₂, smoothed, has peaks of 2.8 at 0.6 eV and 42 at 2.7 eV.", "Light of 589 nm lies above the direct gap, so the index there is the real part of a complex one, which we haven't tested and which can change fast with the wavelength. The mean index rises by 0.0651 from 656 to 486 nm, for an Abbe number of 81.1, which doesn't count, since the crystal absorbs at or near those wavelengths.", "Sunlight (AM1.5G) offers 67.0 mA/cm² above the band gap of 0.40 eV, of which a film 500 nm thick on a mirror, with no reflection at its front, absorbs 62.7. With only the radiative loss of a perfect absorber with that gap, a film's efficiency would be 8.8%.", "Spin–orbit coupling, which is left out, leaves little or no band gap, and may move the onsets too. A solar cell's efficiency could be far from this one.", "The onsets share the error of HSE06's gap. In our tests on 27 semiconductors to which it gave under 1 eV, HSE06 missed the measured gap by 0.2 eV on average."]}, "run_times": {"this_property": ["HSE06 single point with band energies, 2 runs (10 atoms, 64 k-points, bands at 3 k-points): 74 to 83 s each on 16 vCPUs (AMD EPYC).", "r²SCAN+rVV10 single point with independent-particle optics, 2 runs (10 atoms, 169 k-points): 71 s (1 k-point for the optics, 14 empty bands) and 7.1 min (52 empty bands) on 4 vCPUs (AMD EPYC).", "Together these used 75 vCPU-minutes."]}}